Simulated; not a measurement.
{"formula": "TiPO4", "space_group": "Cmcm", "property": "refractive index and optical absorption", "method": {"name": "r²SCAN+U by independent particles, moved to HSE06's gap, without excitons, local fields, phonons or spin–orbit coupling", "program": "dft", "known_error": "We have no test on magnets, and in our tests on 54 other crystals with direct gaps over 1.2 eV, it missed the refractive index measured below the gap by 3% on average."}, "notes": ["In a magnet one shift for all transitions is crude, and those within an ion's own shell, which colour many such crystals, are missing.", "The onsets share the error of HSE06's gap. In our tests on seven magnetic oxides of Ti or V, HSE06's gap was 0.9 to 2.2 eV wider than the measured one.", "Coordinates of k are in the reciprocal axes of the conventional cell.", "The remaining notes are on the crystal's structure and ground state.", "r²SCAN+U can choose the wrong magnetic order, or give one to a crystal that really has none.", "A U can give moments to a compound with one d electron that really has none, as it does the metal SrVO₃, and VO₂, whose ions really pair."], "structure": {"cell": {"a": 5.304, "b": 7.935, "c": 6.434}, "sites": [["Ti", "4a", 0, 0, 0], ["P", "4c", 0, 0.3495, 0.25], ["O", "8f", 0, 0.2423, 0.0541], ["O", "8g", 0.2411, 0.4615, 0.25]], "relaxed_in": "r²SCAN+U (U = 1.4 eV on Ti)", "starting_structure": "a calculated one from the Open Quantum Materials Database"}, "values": {"refractive_index_at_long_wavelengths": 1.81, "electronic_permittivity": 3.28, "refractive_index_at_589_nm": 1.84, "refractive_index_at_589_nm_by_polarisation": {"along a": 1.77, "along b": 1.91, "along c": 1.84}, "birefringence_at_long_wavelengths": 0.124, "birefringence_at_589_nm": 0.137, "abbe_number": 36, "onset_of_direct_absorption_at_1_per_μm_eV": 3.52, "onset_above_band_gap_eV": 0.34, "onset_of_direct_absorption_at_10_per_μm_eV": 5.15, "direct_absorption_at_589_nm_per_μm": 0, "efficiency_of_an_ideal_solar_cell_0.5_μm_thick_by_direct_absorption_percent": 0.8}, "ground_state": {"method": "r²SCAN+U", "program": "dft", "energy_above_hull_meV_per_atom": 0, "magnetic_order": "antiferromagnetic"}, "notes_on_the_results": {"notes": ["Every transition is moved up by 1.12 eV, which makes the least direct gap 3.42 eV, as in HSE06. The band gap in HSE06 is 3.17 eV, and without phonons nothing is absorbed between the two.", "The transition across r²SCAN+U's least direct gap, at a point near k = (0.54, 0, 0.5), is forbidden or nearly so: its Kane energy 2|p|²/m is under 0.01 eV. The first transition at that point whose mean Kane energy is 1 eV or more lies 2.96 eV higher.", "The polarisations' onsets lie close together: their spread, from where one reaches 1 per μm to where all do, is 0.05 eV.", "Up to 10 eV, the mean ε₂, smoothed by 0.1 eV, has 6 peaks, of which the lowest in energy and the most prominent are 0.19 at 3.6 eV, 3.0 at 6.2 eV, 2.4 at 7.9 eV and 3.0 at 9.4 eV.", "Sunlight (AM1.5G) offers 1.1 mA/cm² above the band gap of 3.17 eV, of which a film 500 nm thick on a mirror, with no reflection at its front, absorbs 0.3 by direct transitions. With only the radiative loss of a perfect absorber with that gap, a film's efficiency would be 0.8%.", "The remaining notes are on the crystal's structure and ground state.", "The crystal's relaxation began in space group P2_1/m with 24 atoms in the primitive cell, and ended within 0.03 Å of the higher symmetry of space group Cmcm."]}, "run_times": {"this_property": ["HSE06 single point with band energies (12 atoms, 64 k-points, bands at 2 k-points, spin-polarised): 18 s on 16 vCPUs (Intel Xeon).", "r²SCAN+U single point with independent-particle optics (12 atoms, 320 k-points, 80-point k-mesh for the optics, 83 bands, k·p interpolation between the k-points, spin-polarised): 16 s on 16 vCPUs (AMD EPYC).", "r²SCAN+U single point with independent-particle optics (12 atoms, 320 k-points, 1 k-point for the optics, 27 empty bands, spin-polarised): 24 s on 16 vCPUs (AMD EPYC).", "Together these used 15 vCPU-minutes."]}}